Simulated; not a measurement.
{"formula": "Pd9Al2Bi", "space_group": "P4/mmm", "property": "Bader charges", "method": {"name": "r²SCAN, with Bader's analysis of the density", "program": "our DFT code", "known_error": "In our tests on over 100 crystals, our DFT code's and VASP's mean charges of an element differed by 0.01 e in the median, and by about 0.3 e at most, in perchlorates, where our DFT code's match a calculation with all the electrons."}, "notes": ["Sites are numbered by element in the order of the structure's list, and are given only where an element's atoms differ by 0.05 e or more.", "A Bader charge is not an oxidation state: in a salt it's usually smaller, and in an alloy it also counts how the atoms share the space.", "Our own script averages the atoms' charges, and gives any maximum of the density on a bond between two like atoms of a non-metal or metalloid to those atoms.", "Electrons between the atoms, as in an electride, count as an atom's unless the density has a maximum there.", "The values leave out spin–orbit coupling."], "values": {"mean_charges_e": {"Pd": -0.46, "Al": 1.72, "Bi": 0.71}, "charges_of_unlike_sites_e": {"Pd1": -0.27, "Pd2": -0.66, "Pd3": -0.45, "Pd4": -0.41}, "mean_basin_volumes_Å3": {"Pd": 16.8, "Al": 7.5, "Bi": 18.2}}, "structure": {"cell": {"a": 3.967, "c": 11.742}, "sites": [["Pd", "1a", 0, 0, 0], ["Pd", "2e", 0, 0.5, 0.5], ["Pd", "2g", 0, 0, 0.3397], ["Pd", "4i", 0, 0.5, 0.1821], ["Al", "2h", 0.5, 0.5, 0.3437], ["Bi", "1c", 0.5, 0.5, 0]], "relaxed_in": "r²SCAN", "starting_structure": "a calculated one from the Alexandria database"}, "ground_state": {"method": "r²SCAN", "program": "our DFT code", "energy_above_hull_meV_per_atom": 26, "magnetic_order": "none"}, "run_times": {"this_property": ["Our DFT code, r²SCAN single point with Bader charges (12 atoms, 486 k-points): 39 s on 4 vCPUs (AMD EPYC)."]}}